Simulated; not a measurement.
{"formula": "NaF", "space_group": "Fm-3m", "property": "spin–orbit splittings at the band edges", "method": {"name": "r²SCAN with spin–orbit coupling", "program": "dft", "known_error": "In our tests on 11 semiconductors with no atom heavier than tellurium, r²SCAN's split-off energies were typically 5% under the measured ones (in Carrier and Wei, arXiv:cond-mat/0403409), while its gaps are usually too narrow, and its spin splittings have had only one test against measurement (Sakano et al., arXiv:1205.3005)."}, "notes": ["The bands, and so the gap, were made self-consistent with spin–orbit coupling, with no atom moved.", "The crystal has an inversion, which with time reversal keeps every level twofold, so no band's spins are split.", "The remaining notes are on the crystal's structure and ground state.", "The gap of a halide in r²SCAN is typically 25 to 35% too narrow, by our tests."], "structure": {"cell": {"a": 4.594}, "sites": [["Na", "4a", 0, 0, 0], ["F", "4b", 0.5, 0.5, 0.5]], "relaxed_in": "r²SCAN", "starting_structure": "a measured one from the Crystallography Open Database"}, "values": {"r²SCAN_gap_without_the_coupling_eV": 7.28, "r²SCAN_gap_with_the_coupling_eV": 7.26, "valence_top_at": "Γ", "conduction_bottom_at": "Γ", "valence_split_off_energy_eV": 0.062, "valence_spin_splitting_meV": 0, "valence_spin_splitting_coefficient_α_eV_Å": 0, "conduction_spin_splitting_meV": 0, "conduction_spin_splitting_coefficient_α_eV_Å": 0}, "measured": ["The measured band gap is 11.5 eV, at an unstated temperature, taken here to be of the form with space group Fm-3m (quoted by Jana and Śmiga, arXiv:2611.38481, 2026).", "A measured gap includes the effects of vibrations and of spin–orbit coupling, which usually narrow it, and an optical one is lower again by the exciton's binding. Where the gap is indirect, a value that isn't said to be direct or indirect may be the lowest direct gap.", "Measured: band gap 11.5 eV.", "Measured: band gap 11.6 eV (NaCl structure).", "Measured: optical gap 10.71 eV."], "ground_state": {"method": "r²SCAN", "program": "dft", "energy_above_hull_meV_per_atom": 0, "magnetic_order": "none"}, "notes_on_the_results": {"notes": ["Without the coupling, the valence edge at Γ is a threefold level. With it, the edge there is fourfold, counting spins, and a twofold level lies 62 meV lower, which is the split-off energy.", "Without the coupling, the conduction edge isn't a threefold level that lies clear of the other bands, so it gets no split-off energy."]}, "run_times": {"this_property": ["r²SCAN+SOC single point with band energies (2 atoms, 7×7×7 k-mesh, with a search for the band edges over many further k-points): 4 s on 4 vCPUs (AMD EPYC)."]}}